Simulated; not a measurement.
{"formula": "ZnWN2", "space_group": "P6_3/mmc", "property": "effective masses", "method": {"name": "r²SCAN without spin–orbit coupling or phonons, as the bare bands' conductivity masses, averaged over each edge's carriers at 300 K", "program": "The DFT code and BoltzTraP2 26.3.1"}, "notes": ["A carrier's mass is the harmonic mean over directions.", "The distance to the next band is the least at one k-point, among the states within 0.1 eV of the edge.", "Coordinates of k are in the reciprocal axes of the conventional cell."], "caution": "Some of these results are doubtful; see the notes after them.", "values": {"electron_mass_mₑ": 0.48, "electron_masses_by_direction_mₑ": {"in the ab plane": 0.55, "along c": 0.37}, "electron_density_of_states_mass_mₑ": 1.6, "effective_density_of_conduction_states_at_300_K_per_cm3": 5e+19, "conduction_bottom_at": "near k = (0.15, 0.15, 0)", "distance_to_the_next_conduction_band_eV": 1.21, "hole_mass_mₑ": 0.66, "hole_masses_by_direction_mₑ": {"in the ab plane": 0.63, "along c": 0.72}, "hole_density_of_states_mass_mₑ": 0.65, "effective_density_of_valence_states_at_300_K_per_cm3": 1.3e+19, "valence_top_at": "Γ", "distance_to_the_next_valence_band_eV": 1.14}, "structure": {"cell": {"a": 2.904, "c": 10.768}, "sites": [["Zn", "2a", 0, 0, 0], ["W", "2c", "1/3", "2/3", 0.25], ["N", "4f", "1/3", "2/3", 0.6294]], "relaxed_in": "r²SCAN", "starting_structure": "a calculated one from the Open Quantum Materials Database"}, "ground_state": {"method": "r²SCAN", "program": "dft", "energy_above_hull_meV_per_atom": 35, "magnetic_order": "none"}, "notes_on_the_results": {"notes": ["The gap of these bands, 0.50 eV, is well under HSE06's with spin–orbit coupling, 0.95, so their edges may be other states than the real ones, or have other shapes.", "The remaining notes are on the crystal's structure and ground state.", "Another structure of this formula, one built by analogy with a form of ZnMoN₂, in space group P6_3mc, lies 24 meV per atom below the crystal.", "In r²SCAN, a gap as narrow as this crystal's is often half the real one, or less."], "on_the_method": {"known_error": "These bands' gap is far from HSE06's, which our tests don't cover, and a light band's mass can then be off by a factor of two or more."}}, "run_times": {"this_property": ["r²SCAN single point with band energies, 6 runs (8 atoms, 363 k-points): from 5 s (bands at 1 k-point) to 20 s (bands at 320 k-points) on 4 vCPUs, summing to 66 s.", "BoltzTraP2, band interpolation and Boltzmann transport (8 atoms, 2 bands, 388 irreducible k-points): 6 s on 4 vCPUs (Intel Xeon).", "Together these used 4.8 vCPU-minutes."]}}